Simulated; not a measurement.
{"formula": "LiLa2RuO6", "space_group": "P2_1/c", "property": "effective masses", "method": {"name": "r²SCAN without spin–orbit coupling or phonons, as the bare bands' conductivity masses, averaged over each edge's carriers at 300 K", "program": "The DFT code and BoltzTraP2 26.3.1", "known_error": "We have no test on magnets or on bands as narrow as its electrons' and holes', whose masses depend strongly on the functional, and whose real carriers often hop as small polarons."}, "notes": ["A carrier's mass is the harmonic mean over directions.", "The distance to the next band is the least at one k-point, among the states within 0.1 eV of the edge.", "The masses are averaged over magnetic domains.", "The moments are held in their order, which a real crystal may have lost at 300 K. Another order, even of nearly the same energy, can halve or double a heavy mass.", "The remaining notes are on the crystal's structure and ground state.", "r²SCAN can choose the wrong magnetic order, or give one to a crystal that really has none."], "caution": "Some of these results are doubtful; see the notes after them.", "structure": {"cell": {"a": 5.548, "b": 5.648, "c": 9.599, "beta": 125.25}, "sites": [["Li", "2a", 0, 0, 0], ["La", "4e", 0.2404, 0.047, 0.7489], ["Ru", "2d", 0.5, 0, 0.5], ["O", "4e", 0.1769, 0.1981, 0.4589], ["O", "4e", 0.2604, 0.7184, 0.4565], ["O", "4e", 0.338, 0.0195, 0.2582]], "relaxed_in": "r²SCAN", "starting_structure": "a measured one from the Crystallography Open Database"}, "values": {"electron_mass_mₑ": 3.1, "electron_masses_by_direction_mₑ": {"at 24° from [101]": 1.9, "along b": 4.0, "at 11° from [10−1]": 5.2}, "electron_density_of_states_mass_mₑ": 3.5, "effective_density_of_conduction_states_at_300_K_per_cm3": 1.6e+20, "distance_to_the_next_conduction_band_of_its_spin_eV": 0.1, "hole_mass_mₑ": 4.1, "hole_masses_by_direction_mₑ": {"at 26° from [101]": 2.8, "along b": 4.3, "at 10° from [10−1]": 7.4}, "hole_density_of_states_mass_mₑ": 4.6, "effective_density_of_valence_states_at_300_K_per_cm3": 2.5e+20, "distance_to_the_next_valence_band_of_its_spin_eV": 0.06}, "ground_state": {"method": "r²SCAN", "program": "dft", "energy_above_hull_meV_per_atom": 0, "magnetic_order": "antiferromagnetic"}, "notes_on_the_results": {"notes": ["The gap of these bands, 1.28 eV, is well under HSE06's, 2.55, so their edges may be other states than the real ones, or have other shapes.", "The magnetic cell is twice as large as the crystal's primitive cell. That folds the bands, so the next band can be the same one, brought from another wavevector.", "The remaining notes are on the crystal's structure and ground state.", "Without a U, the gap in r²SCAN of a compound with moments on an open d shell can be several times too narrow.", "The ground state leaves out spin–orbit coupling, which is strong on Ru, and can change or remove the moments, and with them the order and any gap."]}, "run_times": {"this_property": ["r²SCAN single point with band energies, 7 runs (40 atoms, 96 k-points, spin-polarised): from 63 s (bands at 56 k-points) to 4.1 min (bands at 269 k-points) on 16 vCPUs (AMD EPYC), summing to 18 min.", "BoltzTraP2, band interpolation and Boltzmann transport (40 atoms, 24 bands, 578 irreducible k-points): 11 s on 4 vCPUs (AMD EPYC).", "Together these used 4.9 vCPU-hours."]}}